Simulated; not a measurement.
{"formula": "ZrS3", "space_group": "P2_1/m", "property": "point defect", "of": {"defect": "N on S's site", "site": ["S", "2e", 0.626, 0.25, 0.8317]}, "method": {"name": "r²SCAN+rVV10 supercell at one k-point, searched from several starting structures in PBEsol, corrected for its size, and set against HSE06's band edges", "program": "VASP 6.6.1, with our DFT code for the band edges and the permittivity, and pydefect 0.10.1 for the correction", "known_error": "Twenty-four acceptors' levels were 0.26 eV from measured ones on average, and mostly too deep; formation energies were 0.5 eV off for Schottky and Frenkel pairs, nearly all in halides, and a like calculation of neutral oxygen vacancies was 0.8 eV off."}, "notes": ["Charges from +3 to −1 were calculated, in a supercell of 48 atoms whose images lie 9.8 Å apart. There, at one mean-value k-point, away from Γ, VASP relaxed 17 defect structures with PBEsol, and then, with r²SCAN+rVV10, the best at each charge that the defect held. A relaxation stops, often at its first step in the second functional, once it is predicted to gain under 4 meV more in the first or 8 meV in the second, and that gain is counted. One that runs out of steps may have up to 50 meV left. The size correction (after Kumagai and Oba) uses a static permittivity of 6.0 to 15.4 by axis. Of three sites it is on the one that is lowest at a charge of −1, by 0.00 and 0.55 eV in PBEsol. Its other charges were started only there, and on another site its levels may differ.", "N₂ is taken as no richer than at 1000 K and 1 bar, and all else is at 0 K.", "Only the nearest neighbours are listed, so longer bonds may be left out.", "The remaining notes are on the crystal's structure and ground state.", "The gap in r²SCAN+rVV10 is typically 20 to 30% too narrow, by our tests."], "structure": {"cell": {"a": 5.147, "b": 3.637, "c": 9.014, "beta": 97.38}, "sites": [["Zr", "2e", 0.2153, 0.25, 0.3453], ["S", "2e", 0.0274, 0.25, 0.8285], ["S", "2e", 0.626, 0.25, 0.8317], ["S", "2e", 0.7375, 0.25, 0.4456]], "relaxed_in": "r²SCAN+rVV10", "starting_structure": "a calculated one from the Materials Project"}, "values": {"host_band_gap_eV": 1.98, "stable_charges": null, "transition_levels": [{"charges": "+2/+1", "above_valence_band_eV": null, "below_conduction_band_eV": null}, {"charges": "+1/0", "above_valence_band_eV": null, "below_conduction_band_eV": null}, {"charges": "0/-1", "above_valence_band_eV": null, "below_conduction_band_eV": null}], "formation_energy_with_fermi_level_at_valence_band_top_eV": {"+3": null, "+2": null, "+1": null, "0": 2.51, "-1": 3.76}, "formation_energy_with_fermi_level_in_mid_gap_eV": null, "growth_for_these_energies": {"favours_the_defect": "most", "chemical_potentials_from_elements_at_0_K_eV": {"N": -1.03, "S": -0.37}, "in_equilibrium_with": ["N₂ gas at 1000 K and 1 bar", "solid ZrS₂ from the Materials Project"]}, "unpaired_electrons": {"+2": null, "+1": null, "0": 1, "-1": 0}, "capture_of_a_carrier": {"charge_before": -1, "captures": "hole", "zero_phonon_line_eV": 1.25, "relaxation_energy_eV": 0.47, "mean_phonon_energy_meV": 41, "huang_rhys_factor": 11.4, "classical_barrier_to_nonradiative_capture_eV": 0.33, "emission_peak_if_radiative_eV": 0.79, "emission_width_at_300_K_eV": 0.4}}, "ground_state": {"method": "r²SCAN+rVV10", "program": "our DFT code", "energy_above_hull_meV_per_atom": 0, "magnetic_order": "none"}, "notes_on_the_results": {"notes": ["Aligned by the mean electrostatic potential, HSE06's valence-band top lies 0.35 eV below r²SCAN+rVV10's, and its conduction-band bottom 0.20 eV above r²SCAN+rVV10's, whose gap is 1.44 eV with the supercell's settings. Unless it is said below, a deep level stays put while those edges move, so its depth changes by that edge's shift.", "At a charge of −1, it has 1 S at 1.76 Å and 2 Zr at 2.10 Å, where S had 1 S at 2.07 Å, and lies 0.6 Å off the site. At a charge of 0, with one unpaired electron and 82% of the atoms' spin on one N and one S, it has 1 S at 1.66 Å, where S had 1 S at 2.07 Å, and lies 0.7 Å off the site. At a charge of +1, it has 1 S at 1.60 Å, where S had 1 S at 2.07 Å, and lies 1.1 Å off the site, and 2 S atoms have moved 0.6 to 0.8 Å off their sites. At a charge of +2, with one unpaired electron and 75% of the atoms' spin on one S and one N, it has 1 S at 1.55 Å, where S had 1 S at 2.07 Å, and lies 1.3 Å off the site, and 2 S atoms have moved 0.9 Å off their sites.", "At a charge of +3 it or the atoms near it can rearrange, but the best such structure that was found didn't come out stable: it has 1 S at 1.50 Å, where S had 1 S at 2.07 Å, and lies 1.1 Å off the site, and one S atom has moved 1.0 Å off its site.", "At a charge of −1 the defect can capture a hole from the valence-band top, which frees 1.25 eV. The atoms then move, by 2.2 amu^½ Å in mass-weighted distance, and give 0.47 eV to phonons, so the emission peaks at 0.79 eV. Of that relaxation, 0.08 eV is the correction for the cell's size, mostly for the ions' polarisation beyond it. The motion and its forces are only those within the cell. By the forces that set off that motion, the phonons' mean energy is 41 meV, and so the Huang–Rhys factor is 11. That makes the band 0.32 eV wide at half its height in the cold, and 0.40 eV at 300 K. The two states' parabolas cross 0.33 eV up, which is the classical barrier to capture without light. Any error in HSE06's gap passes into these energies. Stiff modes rule the phonons' mean energy, so the Huang–Rhys factor is a lower bound. In our tests in GaN, this method's emission peaks were 0.15 to 0.9 eV too low.", "Where this defect's charge is +3 or +2, an atom has left its site, or a carrier lies some way off, so the defect has no clear centre. The size correction's point charge is then put at whichever of several places, among the defect's parts, makes the correction largest. One point charge describes so extended a defect only roughly, so those energies and their levels are less sure.", "At one or more charges, the potentials at the distant atoms, on which the correction for the supercell's size is aligned, disagree among themselves. So that correction is unusually uncertain there, and the values that it's likeliest to spoil aren't given.", "With two or more holes, this defect may have a lower structure than the search found, since the atoms around it can then bond or move in more ways than were tried. So the values that this is likeliest to change aren't given, and the others are for the structures that were found."]}, "run_times": {"this_property": ["Our DFT code, r²SCAN single point, 2 runs (8 atoms): 8 s (60 k-points) and 21 s (210 k-points) on 4 vCPUs (Intel Xeon).", "Our DFT code, r²SCAN single point with band energies, 4 runs (8 atoms): from 9 s (60 k-points, bands at 125 k-points) to 20 s (120 k-points, bands at 4 k-points) on 4 vCPUs (Intel Xeon), summing to 58 s.", "Our DFT code, HSE06 single point with band energies (8 atoms, 96 k-points, bands at 3 k-points): 46 s on 16 vCPUs (AMD EPYC).", "Our DFT code, r²SCAN DFPT Γ-point phonons, permittivity and Born charges with their ground state (8 atoms, 96 k-points, 96-point k-mesh for the density and further k-points of its own for the field's response): 16 s on 16 vCPUs (AMD EPYC).", "pydefect, finite-size charge corrections, 19 runs: 1 to 4 s each on 4 vCPUs, summing to 42 s.", "Its runs, timed or not, include those on the perfect crystal, and any on an element, but not those behind its hull of competing phases."]}}